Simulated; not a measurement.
{"formula": "TiNiSb", "space_group": "F-43m", "property": "the band gap in LAK, TASK, mTASK or HLE17, semilocal stand-ins for a hybrid", "method": {"name": "a meta-GGA made for gaps, starting from the crystal as relaxed in r²SCAN", "program": "VASP 6.6.1", "settings": {"functional": "mTASK"}, "run_in": "mTASK", "in_general": "Each meta-GGA is self-consistent on the ground state's structure and magnetic order, without spin–orbit coupling. Against measured gaps, our mean signed errors for s–p semiconductors and for insulators over 4.5 eV were: TASK +0.1 and −0.5 eV, mTASK +0.4 and +0.5, LAK −0.2 and −2.4, HLE17 −0.3 and −1.7, and r²SCAN −0.6 and −2.5. All were low for oxides with empty d shells, and TASK averaged −0.7 in oxides and fluorides. VASP gives the levels, and our own scripts find the band edges. Any check in GPAW calls Libxc through a wrapper of our own for LAK and HLE17, and makes some of its PAW files afresh."}, "values": {"band_gap_in_mTASK_in_eV": 0, "excess_of_the_least_direct_gap_over_the_band_gap_in_mTASK_in_eV": null}, "structure": {"cell": {"a": 5.917}, "sites": [["Ti", "4a", 0, 0, 0], ["Ni", "4c", 0.25, 0.25, 0.25], ["Sb", "4b", 0.5, 0.5, 0.5]], "relaxed_in": "r²SCAN", "starting_structure": "a measured one from the Crystallography Open Database"}, "notes_on_the_results": {"notes": ["Band gap in mTASK, by VASP, on the structure and in the magnetic order that r²SCAN gave: none, so it is a metal. It keeps the ground state's symmetry and order of moments, so a gapped state with the orbitals or the charges ordered otherwise would be missed.", "Band gap in r²SCAN itself, by our DFT code in the ground state: none, as the valence and conduction bands overlap, by at least 0.55 eV.", "Moments within atomic spheres in mTASK: Ti 0.84 μB (r²SCAN has 0.46)."]}, "run_times": {"this_calculation": ["VASP, mTASK ground state and band-edge search, including its r²SCAN start (6 atoms, 256 k-points, spin-polarised): 13 min on 16 vCPUs (Intel Xeon)."]}}